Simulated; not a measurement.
{"material": "Co(0001) on PdCoO₂(01−12) (delafossite structure)", "family": "metal films on metallic oxides", "design": {"metal": "Co(0001)", "substrate": "PdCoO2(01-12)"}, "interface": "Co(0001) on PdCoO₂(01−12) (delafossite structure)", "metal_structure": "hcp", "model": "A clean film on a clean face, at 0 K. It is strained to a common cell with at least six of its atoms to a layer, and never to a smaller one or a multiple of that, even where the two lattices match, so it usually meets the face at many different sites. The work of adhesion is the work to part them, or twice the metal's surface energy if that is less. The contact angle follows from it by the Young–Dupré equation.", "method": "r²SCAN+rVV10 with PAW at 450 eV, in the DFT code. The learned potential PET-MAD searched for the face's reconstruction and the film's placing, and DFT relaxed the lowest that it found, with the ceramic's lower half held and the film's outer layers rigid. There is no dipole correction. Each material's crystal and surface energy, and an insulator's band edges, were calculated once beforehand, and aren't among this design's timed runs.", "check_against_measurements": {"summary": "No measurement of wetting was found for these crystals, so the values are unchecked. On insulating oxides and halides, the same method's changes were 0.73 J/m² off, against 0.84 for predicting none.", "properties": {}}, "warnings": ["The pair was screened for reactions by a potential with no spin, which can miss this metal's."], "caution": "Some of these results are doubtful; see the notes after them.", "work_of_adhesion_J_per_m2": 2.6, "work_to_part_J_per_m2": 2.6, "work_to_part_before_sides_relax_J_per_m2": 2.87, "work_to_part_by_PET_MAD_J_per_m2": 2.67, "contact_angle_degrees": 89, "metal_surface_energy_J_per_m2": 2.55, "ceramic_surface_energy_mean_of_both_faces_J_per_m2": 1.72, "first_layer_above_highest_ceramic_atom_angstrom": 1.67, "first_layer_to_nearest_ceramic_atom": {"Co–O": {"least_angstrom": 1.88, "mean_angstrom": 2.55}, "Co–Co": {"least_angstrom": 2.43, "mean_angstrom": 3.0}, "Co–Pd": {"least_angstrom": 2.58, "mean_angstrom": 3.02}}, "in_the_top_angstrom_of_a_cell_of_the_bare_face": "2 O, 1 Co and 1 Pd", "area_angstrom2": 69.0, "film_principal_strains": [0.0388, -0.0293], "angle_as_laid_between_film_shortest_in_plane_bond_and_face_shortest_repeat_degrees": 11.2, "k_mesh": [4, 3, 1], "crystals": ["PdCoO₂ is indexed in R-3m, with a = 2.814 Å, c = 17.721 Å, as DFT relaxed it. It started from the Materials Project's entry mp-18919, which PET-MAD relaxed first."], "structure_relaxed_by_PET_MAD": {"cell_angstrom": [[2.814, 6.126, 0.0], [-8.441, 6.126, 0.0], [0.0, 0.0, 26.718]], "elements": ["O", "O", "O", "O", "Co", "Co", "Co", "Co", "Pd", "Pd", "Pd", "Pd", "O", "O", "O", "O", "O", "O", "O", "O", "Co", "Co", "Co", "Co", "Pd", "Pd", "Pd", "Pd", "O", "O", "O", "O", "O", "O", "O", "O", "Co", "Co", "Co", "Co", "Pd", "Pd", "Pd", "Pd", "O", "O", "O", "O", "O", "O", "O", "O", "Co", "Co", "Co", "Co", "Pd", "Pd", "Pd", "Pd", "O", "O", "O", "O", "Co", "Co", "Co", "Co", "Co", "Co", "Co", "Co", "Co", "Co", "Co", "Co", "Co", "Co", "Co", "Co", "Co", "Co", "Co", "Co", "Co", "Co", "Co", "Co", "Co", "Co", "Co", "Co", "Co", "Co", "Co", "Co", "Co", "Co", "Co", "Co", "Co", "Co", "Co", "Co", "Co", "Co", "Co", "Co", "Co", "Co", "Co", "Co", "Co", "Co", "Co", "Co"], "positions_angstrom": [[-5.628, 9.313, 5.5], [-2.814, 9.313, 5.5], [-0.0, 3.186, 5.5], [-2.814, 3.186, 5.5], [-4.221, 10.366, 6.032], [-4.221, 4.24, 6.032], [1.406, 4.24, 6.032], [-1.407, 4.24, 6.032], [-5.628, 7.431, 6.061], [-2.814, 7.431, 6.061], [-0.001, 1.305, 6.061], [-0.001, 7.431, 6.061], [-5.628, 11.585, 6.496], [-5.628, 5.458, 6.496], [-0.0, 5.458, 6.496], [-2.814, 5.458, 6.496], [-4.221, 9.984, 7.834], [-4.221, 3.857, 7.834], [1.407, 3.857, 7.834], [-1.407, 3.857, 7.834], [-5.628, 11.128, 8.335], [-5.628, 5.002, 8.335], [-0.0, 5.002, 8.335], [-2.814, 5.002, 8.335], [-4.221, 8.062, 8.358], [-1.407, 8.062, 8.358], [-7.035, 8.062, 8.358], [-1.407, 1.936, 8.358], [-4.221, 6.143, 8.875], [-1.407, 6.143, 8.875], [-7.034, 6.143, 8.875], [1.407, 6.143, 8.875], [-5.63, 10.661, 10.178], [-5.633, 4.525, 10.175], [0.002, 4.532, 10.178], [-2.814, 4.522, 10.175], [-7.04, 5.676, 10.712], [-4.227, 5.659, 10.709], [1.409, 5.673, 10.719], [-1.41, 5.66, 10.71], [-5.626, 8.731, 10.688], [-2.813, 8.721, 10.699], [-0.005, 2.606, 10.702], [-2.812, 2.597, 10.711], [-5.628, 6.81, 11.218], [-2.821, 6.793, 11.246], [-0.006, 0.694, 11.243], [-0.002, 6.802, 11.255], [-7.034, 5.204, 12.556], [-4.237, 5.173, 12.56], [1.42, 5.198, 12.567], [-1.42, 5.163, 12.547], [-5.628, 6.322, 13.101], [-2.831, 6.301, 13.109], [0.01, 0.186, 13.146], [-0.021, 6.289, 13.107], [-4.195, 9.404, 13.048], [-4.22, 3.252, 13.085], [1.421, 3.27, 13.05], [-1.434, 3.244, 13.114], [-4.224, 7.458, 13.557], [-1.437, 7.419, 13.569], [-7.007, 7.463, 13.589], [-1.408, 1.269, 13.791], [-6.711, 7.914, 15.343], [-7.312, 10.337, 15.398], [-3.603, 5.156, 15.342], [-4.275, 7.507, 15.375], [-4.947, 9.88, 15.397], [-5.558, 12.141, 15.474], [-0.634, 2.324, 15.392], [-1.21, 4.703, 15.344], [-1.833, 7.068, 15.321], [-2.569, 9.443, 15.385], [-5.998, 5.596, 15.407], [0.586, 6.592, 15.375], [-2.985, 2.886, 15.43], [-5.627, 7.01, 17.273], [-6.283, 9.355, 17.27], [-2.58, 4.213, 17.275], [-3.24, 6.536, 17.255], [-3.9, 8.886, 17.276], [-4.533, 11.218, 17.323], [-8.001, 7.492, 17.292], [-0.222, 3.712, 17.255], [-0.859, 6.07, 17.25], [-1.522, 8.418, 17.273], [-4.958, 4.646, 17.286], [-6.938, 11.704, 17.306], [-1.944, 1.846, 17.312], [-6.657, 7.979, 19.214], [-7.306, 10.335, 19.214], [-3.627, 5.151, 19.214], [-4.276, 7.508, 19.214], [-4.925, 9.864, 19.214], [-5.575, 12.22, 19.214], [-0.597, 2.324, 19.214], [-1.246, 4.68, 19.214], [-1.895, 7.036, 19.214], [-2.544, 9.392, 19.214], [-6.008, 5.622, 19.214], [0.486, 6.565, 19.214], [-2.977, 2.795, 19.214], [-5.647, 7.036, 21.218], [-6.296, 9.392, 21.218], [-2.617, 4.209, 21.218], [-3.266, 6.565, 21.218], [-3.915, 8.921, 21.218], [-4.565, 11.278, 21.218], [-8.028, 7.507, 21.218], [-0.236, 3.737, 21.218], [-0.885, 6.094, 21.218], [-1.534, 8.45, 21.218], [-4.998, 4.68, 21.218], [-6.945, 11.749, 21.218], [-1.967, 1.852, 21.218]]}, "structure_relaxed_by_DFT": {"cell_angstrom": [[2.814, 6.126, 0.0], [-8.441, 6.126, 0.0], [0.0, 0.0, 26.718]], "elements": ["O", "O", "O", "O", "Co", "Co", "Co", "Co", "Pd", "Pd", "Pd", "Pd", "O", "O", "O", "O", "O", "O", "O", "O", "Co", "Co", "Co", "Co", "Pd", "Pd", "Pd", "Pd", "O", "O", "O", "O", "O", "O", "O", "O", "Co", "Co", "Co", "Co", "Pd", "Pd", "Pd", "Pd", "O", "O", "O", "O", "O", "O", "O", "O", "Co", "Co", "Co", "Co", "Pd", "Pd", "Pd", "Pd", "O", "O", "O", "O", "Co", "Co", "Co", "Co", "Co", "Co", "Co", "Co", "Co", "Co", "Co", "Co", "Co", "Co", "Co", "Co", "Co", "Co", "Co", "Co", "Co", "Co", "Co", "Co", "Co", "Co", "Co", "Co", "Co", "Co", "Co", "Co", "Co", "Co", "Co", "Co", "Co", "Co", "Co", "Co", "Co", "Co", "Co", "Co", "Co", "Co", "Co", "Co", "Co", "Co", "Co", "Co"], "positions_angstrom": [[-5.628, 9.313, 5.5], [-2.814, 9.313, 5.5], [-0.0, 3.186, 5.5], [-2.814, 3.186, 5.5], [-4.221, 10.366, 6.032], [-4.221, 4.24, 6.032], [1.406, 4.24, 6.032], [-1.407, 4.24, 6.032], [-5.628, 7.431, 6.061], [-2.814, 7.431, 6.061], [-0.001, 1.305, 6.061], [-0.001, 7.431, 6.061], [-5.628, 11.585, 6.496], [-5.628, 5.458, 6.496], [-0.0, 5.458, 6.496], [-2.814, 5.458, 6.496], [-4.221, 9.984, 7.834], [-4.221, 3.857, 7.834], [1.407, 3.857, 7.834], [-1.407, 3.857, 7.834], [-5.628, 11.128, 8.335], [-5.628, 5.002, 8.335], [-0.0, 5.002, 8.335], [-2.814, 5.002, 8.335], [-4.221, 8.062, 8.358], [-1.407, 8.062, 8.358], [-7.035, 8.062, 8.358], [-1.407, 1.936, 8.358], [-4.221, 6.143, 8.875], [-1.407, 6.143, 8.875], [-7.034, 6.143, 8.875], [1.407, 6.143, 8.875], [-5.631, 10.657, 10.174], [-5.633, 4.524, 10.172], [-0.002, 4.527, 10.173], [-2.816, 4.52, 10.171], [-7.041, 5.676, 10.705], [-4.227, 5.662, 10.701], [1.405, 5.673, 10.707], [-1.41, 5.662, 10.698], [-5.629, 8.73, 10.683], [-2.813, 8.721, 10.679], [-0.007, 2.6, 10.68], [-2.813, 2.594, 10.689], [-5.631, 6.81, 11.205], [-2.819, 6.799, 11.208], [-0.009, 0.695, 11.207], [-0.003, 6.81, 11.222], [-7.038, 5.208, 12.54], [-4.236, 5.182, 12.54], [1.396, 5.192, 12.544], [-1.429, 5.162, 12.526], [-5.627, 6.346, 13.084], [-2.832, 6.316, 13.068], [-0.013, 0.181, 13.115], [-0.038, 6.288, 13.086], [-4.198, 9.401, 13.001], [-4.227, 3.248, 13.034], [1.41, 3.258, 13.022], [-1.441, 3.234, 13.074], [-4.213, 7.482, 13.485], [-1.44, 7.437, 13.545], [-7.033, 7.469, 13.543], [-1.435, 1.293, 13.738], [-6.679, 7.886, 15.346], [-7.309, 10.3, 15.445], [-3.598, 5.102, 15.358], [-4.248, 7.446, 15.364], [-4.965, 9.826, 15.425], [-5.531, 12.122, 15.524], [-0.6, 2.281, 15.394], [-1.199, 4.659, 15.372], [-1.788, 7.012, 15.36], [-2.569, 9.393, 15.391], [-5.999, 5.515, 15.436], [0.61, 6.516, 15.426], [-2.979, 2.85, 15.429], [-5.578, 6.947, 17.324], [-6.232, 9.286, 17.358], [-2.536, 4.147, 17.331], [-3.191, 6.481, 17.314], [-3.846, 8.814, 17.336], [-4.486, 11.166, 17.395], [-7.948, 7.436, 17.353], [-0.176, 3.655, 17.349], [-0.815, 6.022, 17.331], [-1.467, 8.365, 17.332], [-4.91, 4.592, 17.34], [-6.884, 11.655, 17.389], [-1.894, 1.784, 17.359], [-6.657, 7.975, 19.384], [-7.306, 10.331, 19.384], [-3.627, 5.148, 19.384], [-4.276, 7.504, 19.384], [-4.926, 9.86, 19.384], [-5.575, 12.216, 19.384], [-0.597, 2.32, 19.384], [-1.246, 4.676, 19.384], [-1.896, 7.032, 19.384], [-2.545, 9.389, 19.384], [-6.008, 5.619, 19.384], [0.485, 6.561, 19.384], [-2.978, 2.791, 19.384], [-5.647, 7.032, 21.388], [-6.296, 9.389, 21.388], [-2.617, 4.205, 21.388], [-3.266, 6.561, 21.388], [-3.916, 8.918, 21.388], [-4.565, 11.274, 21.388], [-8.028, 7.504, 21.388], [-0.236, 3.734, 21.388], [-0.885, 6.09, 21.388], [-1.535, 8.446, 21.388], [-4.998, 4.676, 21.388], [-6.946, 11.745, 21.388], [-1.968, 1.849, 21.388]]}, "notes_on_the_results": {"known_limit": "There is no Hubbard U, and no spin unless the metal is a magnet, so the oxide's metal ions at the cut face may be poorly described. "}, "run_times": ["search of a film's placings with PET-MAD (116 atoms): 51 s on 16 vCPUs (Intel Xeon).", "r²SCAN+rVV10 relaxation of a slab (116 atoms): 1,197 s on 60 vCPUs (AMD EPYC).", "r²SCAN+rVV10 relaxation of a slab, 4 runs (52 to 64 atoms): 62 to 912 s each on 16 vCPUs (AMD EPYC, Intel Xeon)."]}